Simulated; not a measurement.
{"formula": "Bi4Ti3O12", "space_group": "Pc", "property": "surface energy and band edges", "of": {"face": "(1 1 0)", "terminations": ["O (out of 3 O), with Bi at 0.29 Å, O at 0.78 Å, TiO2 (out of Ti2O3) at 1.06 Å, O at 1.32 Å, O at 1.45 Å, Bi at 1.66 Å, Bi (out of BiO) at 2.07 Å and TiO2 at 2.39 Å beneath it as cut", "O (out of BiO), with O at 0.12 Å, TiO (out of Ti2O3) at 1.00 Å, Bi at 1.60 Å, 2 O (out of 3 O) at 2.04 Å and Ti at 2.28 Å beneath it as cut"]}, "method": {"name": "r²SCAN on a slab", "program": "dft"}, "notes": ["The cut isn't flat, but goes round some atoms.", "The cut breaks 12.6 Bi–O (2.26 to 2.61 Å) and 6.3 Ti–O (1.90 to 2.10 Å) bonds per nm², for the two new faces together.", "The slab's two sides differ, so its energy and stress are their means, and any pair of numbers is in the order of the terminations.", "The slab is bare and stoichiometric. A learned potential (PET-OMat) chose its cut.", "The values leave out spin–orbit coupling.", "The remaining notes are on the crystal's structure and ground state.", "With spin–orbit coupling a gap in r²SCAN is usually too narrow, so it needn't be nearer the real one than the gap without."], "caution": "Some of these results are doubtful; see the notes after them.", "structure": {"cell": {"a": 16.789, "b": 5.41, "c": 5.464, "beta": 99.33}, "sites": [["Bi", "2a", 0, 0.227, 0], ["Bi", "2a", 0.154, 0.2712, 0.5815], ["Bi", "2a", 0.4459, 0.2464, 0.7437], ["Bi", "2a", 0.7114, 0.25, 0.8803], ["Ti", "2a", 0.3225, 0.2508, 0.2317], ["Ti", "2a", 0.5814, 0.2524, 0.3573], ["Ti", "2a", 0.8346, 0.252, 0.49], ["O", "2a", 0.0782, 0.4896, 0.8176], ["O", "2a", 0.0784, 0.01, 0.3177], ["O", "2a", 0.2183, 0.3041, 0.1861], ["O", "2a", 0.3347, 0.0352, 0.5378], ["O", "2a", 0.3584, 0.4838, 1.0006], ["O", "2a", 0.4656, 0.1856, 0.348], ["O", "2a", 0.5661, 0.4633, 0.6677], ["O", "2a", 0.6004, 0.0267, 0.1244], ["O", "2a", 0.6983, 0.3229, 0.4671], ["O", "2a", 0.8001, 0.0282, 0.2177], ["O", "2a", 0.8276, 0.4515, 0.8026], ["O", "2a", 0.9397, 0.191, 0.5527]], "relaxed_in": "r²SCAN", "starting_structure": "a calculated one from the Materials Project", "slab": {"atoms": 114, "thickness_A": 15.4, "surface_cell": {"a": 5.46, "b": 17.64, "gamma": 98.9}}}, "values": {"mean_surface_energy_J_per_m2": null, "ionisation_energy_eV": null, "electron_affinity_eV": null}, "ground_state": {"method": "r²SCAN", "program": "dft", "energy_above_hull_meV_per_atom": 0, "magnetic_order": "none"}, "notes_on_the_results": {"notes": ["As cut, the slab has an electric field inside, from a polar cut or from charge that passes between its sides, and it wasn't relaxed. Another termination of this face needn't have one. Such a field tilts a slab's levels, and makes its energy depend on its thickness. So its figures are unreliable, and none is given as a value.", "The remaining notes are on the crystal's structure and ground state.", "The ground state's band edges weren't searched for again with spin–orbit coupling, so its gap with that may be too wide.", "Without spin–orbit coupling, a wide gap in r²SCAN of an oxide of Bi is typically within about 10% of the measured edge of absorption."], "on_the_method": {"known_error": "None applies, since it gives no value."}}, "run_times": {"this_property": ["The learned potential PET-OMat, first guess at the structure, which DFT may not use (38 atoms): 11 s on 4 vCPUs (Intel Xeon).", "The learned potential PET-OMat, screening and relaxations of candidate slabs, 7 runs: from 9 s (at most 128 atoms) to 9.6 min (at most 128 atoms, 12 faces) on 16 vCPUs (AMD EPYC), summing to 28 min.", "r²SCAN single point, 26 runs: from 18 s (76 atoms, 3 k-points, cell with vacuum) to 8.8 min (38 atoms, 520 k-points) on 16 vCPUs, summing to 69 min.", "r²SCAN single point (38 atoms, 27 k-points): 52 s on 4 vCPUs (AMD EPYC).", "r²SCAN single point, 4 runs (cell with vacuum): from 11 min (190 atoms, 32 k-points) to 15 min (228 atoms, 24 k-points) on 32 vCPUs (AMD EPYC), summing to 52 min.", "r²SCAN relaxation in a fixed cell, 6 runs (3 k-points, cell with vacuum): from 53 s (76 atoms, 10 steps) to 6.4 min (228 atoms, 10 steps) on 16 vCPUs (AMD EPYC), summing to 14 min.", "r²SCAN single point with band energies, 4 runs: from 23 s (38 atoms, 30 k-points, bands at 1 k-point) to 7.4 min (228 atoms, 3 k-points, bands at 11 k-points, cell with vacuum) on 16 vCPUs (AMD EPYC), summing to 15 min.", "r²SCAN single point with band energies (38 atoms, 18 k-points, bands at 1 k-point): 35 s on 4 vCPUs (AMD EPYC).", "HSE06 single point with band energies (38 atoms, 30 k-points, bands at 4 k-points): 99 s on 32 vCPUs (AMD EPYC).", "HSE06 single point, 2 runs (76 atoms, 3 k-points, cell with vacuum): 26 to 28 min each on 16 vCPUs (AMD EPYC).", "Together these used 77 vCPU-hours.", "These runs were for 10 cuts of its faces together."]}}